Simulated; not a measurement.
{"formula": "CuSCN", "space_group": "R3m", "property": "spin–orbit splittings at the band edges", "method": {"name": "r²SCAN with spin–orbit coupling", "program": "dft", "known_error": "In our tests on 11 semiconductors with no atom heavier than tellurium, r²SCAN's split-off energies were typically 5% under the measured ones (in Carrier and Wei, arXiv:cond-mat/0403409), while its gaps are usually too narrow, and its spin splittings have had only one test against measurement (Sakano et al., arXiv:1205.3005)."}, "notes": ["The bands, and so the gap, were made self-consistent with spin–orbit coupling, with no atom moved.", "Coordinates of k are in the reciprocal axes of the conventional cell.", "The remaining notes are on the crystal's structure and ground state.", "r²SCAN puts Cu's and Ag's filled d levels too high, so such a compound's gap is typically 0.6 to 1.1 eV too narrow, and can close."], "structure": {"cell": {"a": 3.788, "c": 16.378}, "sites": [["Cu", "3a", 0, 0, 0], ["C", "3a", 0, 0, 0.1861], ["N", "3a", 0, 0, 0.115], ["S", "3a", 0, 0, 0.2876]], "relaxed_in": "r²SCAN", "starting_structure": "a calculated one from the Materials Project"}, "values": {"r²SCAN_gap_without_the_coupling_eV": 2.39, "r²SCAN_gap_with_the_coupling_eV": 2.35, "valence_top_at": "zone-boundary point k = (0, 0, 1.5)", "conduction_bottom_at": "near k = (0.45, 0, 0.84)", "valence_spin_splitting_meV": 0, "valence_spin_splitting_coefficient_α_eV_Å": "under 0.05", "conduction_spin_splitting_meV": 14}, "measured": ["Measured: band gap 3.6 eV (beta, hexagonal (rhombohedral), powder, UV-visible absorption).", "Measured: optical gap 3.6 eV (β, p-type, absorption edge at 345 nm, diffuse reflectance)."], "ground_state": {"method": "r²SCAN", "program": "dft", "energy_above_hull_meV_per_atom": 286, "magnetic_order": "none"}, "notes_on_the_results": {"notes": ["Without the coupling, neither edge is a threefold level that lies clear of the other bands, so no split-off energy is given.", "Spins at the valence edge: the band's two branches lie within 1 meV of each other. Near the zone-boundary point k = (0, 0, 1.5) they have no splitting that is linear in k, or one with a coefficient under 0.05 eV Å.", "Spins at the conduction edge: the band's two branches lie 14 meV apart. The edge lies 0.160 Å⁻¹ from the zone-boundary point k = (0.5, 0, 0.5), where time reversal makes them meet, and 18 meV lower than the band there. That is more than the splitting, so the edge has been moved by something else, and no Rashba coefficient describes it. Close to that point the band's branches part by 2αk, with α of 0.07 eV Å along [2 1 2] and next to nothing across it, which doesn't count as the edge's."]}, "run_times": {"this_property": ["r²SCAN+SOC single point with band energies (4 atoms, 196 k-points, with a search for the band edges): 28 s on 4 vCPUs (AMD EPYC)."]}}